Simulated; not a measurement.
{"step": "SiH2N(C(CH3)(NCH(CH3)2))(CH(CH3)2)* → iPr-amd* + SiH2*", "abbreviations": {"iPr-amd": "N,N'-diisopropylacetamidinate, C8H17N2"}, "face": "NiSi₂(111)", "about": "Part of a network of reactions for the thermal atomic layer deposition of NiSi2 on itself. The slab was cut from the crystal at rev-vdW-DF2's lattice (a = 5.437 Å), and is 10.9 Å thick, with its lowest 50% of atoms held and Si outermost. In rev-vdW-DF2 it had the lowest surface energy of 18 endings of 9 low-index faces that aren't polar, each in its smallest cell, at chemical potentials midway between those of the film's equilibria with its two neighbouring solids. In rev-vdW-DF2's tests of this slab with Cl, CO and an adatom, a finer k-mesh than the energies' moved an energy of adsorption by up to 0.02 eV (2.5%), a wider cell (where the site was the same) by 0.009 eV (1.1%), and more held layers by 0.01 eV (1.2%), where the percentages are of those energies' mean size.", "method": "Plane-wave PAW DFT in our DFT code. rev-vdW-DF2 made the structures and vibrations, from starts that learned potentials proposed, and r²SCAN+rVV10, optB88-vdW and RPBE are single points on those structures. optB88-vdW is close kin to rev-vdW-DF2, so their agreement shows little, and RPBE has no dispersion, so it binds large fragments too weakly. A star marks what is adsorbed. Each fragment is alone in its cell on a clean face, where a film that grows is crowded and rough. Energies are electronic, with no zero-point energy unless they say so. The slab is Ni48Si96, with its lowest 72 atoms held, in a cell of 1.54 nm² by 30 Å, with a dipole correction. Its k-mesh is 2×2 shifted for structures and 2×2 shifted for energies, which are extrapolated from a Gaussian smearing of 0.2 eV. Each energy had a search for lower electronic states. rev-vdW-DF2's also tested for a magnet, and the other methods have spin only where it found one. Wavenumbers are with the slab held still, so by the reduced mass the stretch of a bond to one of its atoms is too low, by up to about half where that atom is much the lighter. Reactants and products are each at their lowest found, and apart, from runs that aren't among those timed here. Atoms count as bonded within 1.22 times the sum of their covalent radii plus 0.1 Å, and hollows of different stacking aren't told apart.", "search": "The learned potential PET-MAD began 18 scans and 40 guesses with the bonds half made, and refined the lowest, which it also tried at 24 other places. Another learned potential climbed from 32 copies of the lowest tops. DFT tried 3 of the lowest paths, and a lower one may exist. Moves between sites and conformers are taken to be faster than the step. One calculator jumped between all these structures, which is the likely cause of any warning on its trajectory's energy.", "known_errors": ["Against 15 barriers of small molecules on Ru, Rh, Ir and NiAl, derived from measurements (three are those of functionals that match molecular beams, one of them RPBE), the mean absolute error was 0.41 eV (46% of the mean size) in rev-vdW-DF2, 0.50 (55%) in r²SCAN+rVV10, 0.35 (39%) in optB88-vdW and 0.16 (18%) in RPBE. On average rev-vdW-DF2 put the 7 from the gas 0.56 eV (77%) too low, the 5 splittings on the surface 0.29 eV (31%) too low and the 3 recombinations 0.28 eV (22%) too high. In rev-vdW-DF2, 29 differences between them of over 0.2 eV (0.87 on average) were 58% off, and 86% had the right sign. So rev-vdW-DF2 missed our pass mark (0.2 eV and 25%, with differences under 50% off and 85% right in sign). RPBE met it. Trends between faces are barely tested. No measured case had a halogen, a precursor or a large ligand, or was on Mo or a silicide.", "A random 162 steps were searched again on PET-MAD alone, about three times as hard and from another seed. In rev-vdW-DF2 its top was over 0.1 eV lower (about 14% of a typical barrier) in 24, and that much higher in 11. Only 10 of the lower ones were converged saddles that lead to the products, and those were at most 0.5 eV lower.", "As a test of the program alone, VASP made r²SCAN+rVV10 single points on the same structures for 1099 steps of smaller fragments without spin. Its barriers differed from our DFT code's by a mean 0.004 eV (0.6% of their mean size), and by at most 0.03."], "outcome": "The top is a saddle that was converged on DFT's forces, with a negative curvature along its mode. DFT relaxations from its two sides gave the structures before and after it. Those could stop at 0.05 eV/Å, so either may be a shelf and no true minimum.", "top_above_the_reactants_eV": {"rev-vdW-DF2": 0.75, "r²SCAN+rVV10": 0.84, "optB88-vdW": 0.75, "RPBE": 0.63, "range": "0.21 eV, 28% of their mean size (0.09 eV without RPBE)"}, "reaction_energy_eV": {"rev-vdW-DF2": 0.05, "r²SCAN+rVV10": 0.06, "optB88-vdW": 0.1, "RPBE": -0.08, "range": "0.18 eV, of values near zero (0.05 eV without RPBE)", "signs": "differ, but only by RPBE's"}, "rates": {"about": "By transition-state theory, at kT/h over the highest in free energy of the top and the two sides, with no tunnelling, diffusion or count of equivalent paths. Where two fragments meet, a constant is per site, and is to be multiplied by both coverages. The adsorbate's atoms vibrate harmonically on a rigid slab, with imaginary modes and those under 50 cm⁻¹ raised to that, which understates the entropy of what is loosely bound.", "°C": [200, 300, 400], "forward": {"rev-vdW-DF2_zero_point_change_to_the_top_eV": -0.09, "rev-vdW-DF2_prefactor_over_the_top_at_300_°C_per_s": "2.3e+13", "log10_rate_constant_per_s": {"rev-vdW-DF2": [6.3, 7.6, 8.5], "r²SCAN+rVV10": [5.3, 6.7, 7.8], "optB88-vdW": [6.2, 7.6, 8.5], "RPBE": [7.5, 8.6, 9.4], "range": [2.2, 1.9, 1.6], "range_without_RPBE": [1.0, 0.9, 0.7]}}, "backward": {"rev-vdW-DF2_zero_point_change_to_the_top_eV": -0.05, "rev-vdW-DF2_prefactor_over_the_top_at_300_°C_per_s": "8.0e+12", "log10_rate_constant_per_s": {"rev-vdW-DF2": [5.9, 7.2, 8.0], "r²SCAN+rVV10": [5.1, 6.5, 7.4], "optB88-vdW": [6.4, 7.5, 8.4], "RPBE": [5.8, 7.0, 7.9], "range": [1.3, 1.0, 1.0], "range_without_RPBE": [1.3, 1.0, 1.0]}}}, "in_rev-vdW-DF2": {"apart": {"SiH2N(C(CH3)(NCH(CH3)2))(CH(CH3)2)*": "N to 1 Si; Si to 1 Si", "iPr-amd*": "N to 1 Si (×2)", "SiH2*": "Si to 1 Ni and 2 Si"}, "along_the_path": {"before": {"eV_against_the_top_on_the_structures_mesh": -0.76, "parting_N17–Si18_Å": 1.84, "bonded": "N to 1 Si; Si to 1 Si"}, "top": {"eV_against_the_top_on_the_structures_mesh": 0.0, "parting_N17–Si18_Å": 2.63, "bonded": "N to 1 Si; Si to 1 Ni and 1 Si"}, "after": {"eV_against_the_top_on_the_structures_mesh": -0.21, "parting_N17–Si18_Å": 3.69, "bonded": "N to 1 Si; Si to 1 Ni and 2 Si"}}, "at_the_top": {"bonds_to_the_slab_Å": {"N6–Si(s)": [1.76], "Si18–Si(s)": [2.32], "Si18–Ni(s)": [2.48]}, "own_bonds_Å": {"C1–C5": 1.51, "C5–N6": 1.43, "N6–C7": 1.5, "C7–C9": 1.52, "C7–C13": 1.53, "C5–N17": 1.29, "Si18–H19": 1.49, "Si18–H20": 1.5, "N17–C21": 1.47, "C21–C23": 1.53, "C21–C27": 1.53}, "bader_charge_e": -0.55, "bader_charges_e": {"C1": -0.0, "C5": 0.99, "N6": -1.41, "C7": 0.33, "C9": 0.02, "C13": 0.02, "N17": -1.12, "Si18": 1.46, "C21": 0.34, "C23": 0.03, "C27": 0.01}, "work_function_eV": {"clean": 4.74, "with_it": 3.97}, "d_band_centre_of_the_bonded_atoms_when_clean_eV": -2.66, "largest_move_of_a_slab_atom_Å": 0.16, "wavenumbers_cm-1": "120i 40 54 60 73 76 93 121 128 149 155 169 199 224 230 235 252 270 298 307 311 367 385 395 427 451 500 515 543 554 634 669 795 823 872 873 894 903 918 922 931 953 1004 1011 1096 1104 1108 1123 1140 1154 1187 1276 1300 1329 1339 1343 1346 1350 1362 1366 1408 1419 1426 1427 1430 1432 1443 1447 1451 1452 1570 2086 2157 2871 2916 2931 2934 2937 2943 2945 2992 3000 3002 3009 3010 3012 3014 3016 3018 3025", "structure_Å": "C1 0.00 0.00 2.97; H2 -0.36 -0.18 3.99; H3 -0.84 -0.19 2.28; H4 0.28 1.06 2.90; C5 1.16 -0.91 2.63; N6 0.85 -2.07 1.85; C7 0.41 -3.28 2.62; H8 0.13 -4.01 1.83; C9 1.55 -3.89 3.43; H10 1.20 -4.79 3.95; H11 2.39 -4.18 2.77; H12 1.94 -3.19 4.18; C13 -0.83 -3.04 3.48; H14 -1.63 -2.56 2.90; H15 -1.21 -4.01 3.83; H16 -0.60 -2.43 4.36; N17 2.37 -0.73 3.04; Si18 4.49 -1.53 1.68; H19 4.09 -2.77 2.40; H20 5.65 -0.90 2.41; C21 2.66 0.36 3.98; H22 1.74 0.66 4.50; C23 3.64 -0.15 5.03; H24 3.84 0.63 5.78; H25 3.24 -1.04 5.54; H26 4.60 -0.43 4.56; C27 3.21 1.59 3.24; H28 3.37 2.41 3.95; H29 4.18 1.36 2.76; H30 2.52 1.93 2.46; Si(s) 0.56 -2.03 0.12; Ni(s) 4.91 -2.11 -0.68; Si(s) 3.72 -0.13 0.00"}}, "notes": ["Whatever has over nine atoms other than H is in a wider cell than the rest. Each energy is taken against its own cell's clean slab."], "run_times": ["a search for a fragment's poses with the learned potential PET-MAD (174 atoms): 1,595 s on 16 vCPUs (Intel Xeon).", "a search for a step's saddles with the learned potential PET-MAD (174 atoms): 3,377 s on 16 vCPUs (Intel Xeon).", "rev-vdW-DF2 search for a saddle and its ends in our DFT code, with the learned potential PET-MAD choosing the steps (174 atoms): 1,584 s on 16 vCPUs (AMD EPYC).", "rev-vdW-DF2 relaxation of a slab in our DFT code (144 atoms): 56 s on 16 vCPUs (AMD EPYC).", "rev-vdW-DF2 single point on a slab in our DFT code, with a search for lower electronic states, 3 runs (144 to 174 atoms): 43 to 519 s each on 16 vCPUs (AMD EPYC).", "r²SCAN+rVV10 single point on a slab in our DFT code, with a search for lower electronic states, 2 runs (144 to 174 atoms): 229 to 361 s each on 16 vCPUs (AMD EPYC).", "optB88-vdW single point on a slab in our DFT code, with a search for lower electronic states, 2 runs (144 to 174 atoms): 49 to 142 s each on 16 vCPUs (AMD EPYC, Intel Xeon).", "RPBE single point on a slab in our DFT code, with a search for lower electronic states, 2 runs (144 to 174 atoms): 35 to 52 s each on 16 vCPUs (AMD EPYC).", "searches for saddles and their ends with a learned potential, and not DFT (174 atoms): 26 s on one shared H100.", "rev-vdW-DF2 force constants of an adsorbate by finite differences in our DFT code, 5 runs (174 atoms): 957 to 3,928 s each on 16 vCPUs (AMD EPYC, Intel Xeon)."]}